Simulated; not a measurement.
{"formula": "YScAl", "space_group": "Cmcm", "property": "magnetic ground state among collinear orders", "method": {"name": "r²SCAN", "program": "dft", "known_error": "On metals with no moment on V to Ni or in an f shell in our tests, it told rightly whether a magnet has a net moment or is an antiferromagnet in 4 of 7, gave moments to 7 of 18 that have no magnetic order, and made weak magnets' moments several times too large. Its competing phases and elements may have used any of our builds. Put on one zero, their energies agreed within 0.13 meV per atom in nine of ten, but about one magnetic run in fifty ended in another state."}, "values": {"magnetic_order": "none", "kind_of_order_is_decided_in_this_method": true, "net_moment_μB_per_formula_unit": 0.0}, "structure": {"cell": {"a": 3.611, "b": 15.697, "c": 5.09}, "sites": [["Y", "4c", 0, 0.0774, 0.25], ["Sc", "4c", 0, 0.7665, 0.25], ["Al", "4c", 0, 0.41, 0.25]], "relaxed_in": "r²SCAN", "starting_structure": "a calculated one from the Alexandria database"}, "ground_state": {"method": "r²SCAN", "program": "dft", "energy_above_hull_meV_per_atom": 37}, "notes_on_the_results": {"notes": ["No lower state came from starting with parallel or opposed spins."]}}